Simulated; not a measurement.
{"formula": "ZrTi2NbN4", "space_group": "P2/m", "property": "plasma frequency and Fermi velocity", "method": {"name": "r²SCAN", "program": "The DFT code and BoltzTraP2 26.3.1", "known_error": "In our tests on 28 metals, its plasma frequencies missed the measured ones by 13% in the median and were mostly too high, most of all in the magnets Fe and FeSn, at 1.7 and 2.6 times the measured."}, "notes": ["BoltzTraP2 interpolated the bands from 1744 irreducible k-points. The sums over the Fermi surface are at 300 K, without spin–orbit coupling. The plasma frequency is Drude's, unscreened. All electrons are taken to have one mean free path λ, which isn't calculated. Correlations that make electrons heavier are left out."], "structure": {"cell": {"a": 5.334, "b": 3.081, "c": 5.383, "beta": 109.41}, "sites": [["Zr", "1a", 0, 0, 0], ["Ti", "1f", 0, 0.5, 0.5], ["Ti", "1g", 0.5, 0, 0.5], ["Nb", "1e", 0.5, 0.5, 0], ["N", "2m", 0.2464, 0, 0.7328], ["N", "2n", 0.2578, 0.5, 0.2682]], "relaxed_in": "r²SCAN", "starting_structure": "a calculated one from the Alexandria database"}, "values": {"plasma_frequency_eV": 6.83, "rms_fermi_velocity_1e5_m_per_s": 6.76, "resistivity_times_mean_free_path_1e-16_ohm_m2": 7.41, "lowest_plasma_frequency_eV": 6.31, "highest_plasma_frequency_eV": 7.34, "resistivity_times_mean_free_path_along_best_axis_1e-16_ohm_m2": 6.61, "resistivity_times_mean_free_path_along_worst_axis_1e-16_ohm_m2": 8.53}, "ground_state": {"method": "r²SCAN", "program": "dft", "energy_above_hull_meV_per_atom": 82, "magnetic_order": "none"}, "notes_on_the_results": {"notes": ["The plasma frequency is 7.34 eV along b, 6.80 at 11° from [10−1] and 6.31 at 12° from [101], with a root mean square of 6.83. On their own k-mesh, these sums have 0.41 states per eV and atom at the Fermi level.", "The resistivity times λ is 6.61 × 10⁻¹⁶ Ω m² along b, 7.33 at 11° from [10−1] and 8.53 at 12° from [101], with a harmonic mean of 7.41."]}, "run_times": {"this_property": ["r²SCAN single point with band energies, 5 runs (8 atoms, 540 k-points): from 11 s (bands at 320 k-points) to 24 s (bands at 1,744 k-points) on 16 vCPUs (Intel Xeon), summing to 82 s.", "BoltzTraP2, band interpolation and Boltzmann transport, 3 runs (8 atoms): from 9 s (5 bands, 241 irreducible k-points) to 21 s (6 bands, 1,744 irreducible k-points) on 4 vCPUs (AMD EPYC), summing to 40 s.", "Together these used 25 vCPU-minutes."]}}